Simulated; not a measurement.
{"formula": "AlNbO4", "space_group": "C2/m", "property": "point defect", "of": {"defect": "Nb on Al's site"}, "method": {"name": "HSE06 supercell at one k-point, with the atoms held where r²SCAN left them after a search in PBEsol, and corrected for its size", "program": "VASP 6.6.1, with our DFT code for the band gap and the permittivities, and pydefect 0.10.1 for the correction", "known_error": "This sort of defect wasn't checked systematically, but donors' levels deeper than 0.1 eV were 0.3 eV from measured ones on average, and anion vacancies' 0.5 eV."}, "notes": ["Charges from +2 to −2 were calculated, in a supercell of 96 atoms whose images lie 9.9 Å apart. There, at one mean-value k-point, away from Γ, VASP relaxed 18 defect structures with PBEsol, and then, with r²SCAN, the best at each charge that the defect held. A relaxation stops, often at its first step in the second functional, once it is predicted to gain under 4 meV more in the first or 8 meV in the second, and that gain is counted. One that runs out of steps may have up to 50 meV left. The size correction (after Kumagai and Oba) uses a static permittivity of 9.6 to 15.5 by axis.", "Where Nb has a partly filled d or f shell, its levels are less sure, since its structures and spins are r²SCAN's, and a hybrid too can misplace such a shell.", "Only the nearest neighbours are listed, so longer bonds may be left out.", "In such a compound of Nb, HSE06's gap may be too wide as well as too narrow, and the levels' depths err with it.", "The remaining notes are on the crystal's structure and ground state.", "In a wide-gap oxide of Ti, V, Nb, Ta, Mo or W, the gap in r²SCAN is typically 0 to 15% below the measured edge of absorption, by our tests."], "caution": "Some of these results are doubtful; see the notes after them.", "structure": {"cell": {"a": 12.135, "b": 3.766, "c": 6.482, "beta": 107.77}, "sites": [["Al", "4i", 0.2021, 0, 0.3235], ["Nb", "4i", 0.1047, 0, 0.7369], ["O", "4i", 0.0572, 0, 0.3624], ["O", "4i", 0.1409, 0, 0.0265], ["O", "4i", 0.2631, 0, 0.6418], ["O", "4i", 0.3575, 0, 0.2964]], "relaxed_in": "r²SCAN", "starting_structure": "a calculated one from the Materials Project"}, "values": {"host_band_gap_eV": 5.12, "stable_charges": null, "transition_levels": [{"charges": "+2/+1", "above_valence_band_eV": 3.61, "below_conduction_band_eV": 1.51}, {"charges": "+1/-1", "above_valence_band_eV": null, "below_conduction_band_eV": null}]}, "ground_state": {"method": "r²SCAN", "program": "our DFT code", "energy_above_hull_meV_per_atom": 0, "magnetic_order": "none"}, "notes_on_the_results": {"notes": ["VASP then ran HSE06 on four of the defect's structures and on the perfect cell, with the atoms held. Those are the states that were stable in r²SCAN or might become so, and the hybrid hasn't tested any other charge. The valence-band top is the perfect cell's highest level, moved by r²SCAN's step from its k-point to the true top, and the gap of 5.1 eV is HSE06's by our DFT code.", "At a charge of 0 it was run only without spin, between two states that have spin. So a lower state there may have been missed, and the level that skips it isn't settled.", "As the Fermi level rises through the gap, the defect's charge seems to go from +2 to +1, then −1. (+2/+1) lies 3.61 eV above the valence-band top and 1.51 eV below the conduction-band bottom. (+1/−1) isn't settled, and came out 4.35 eV above the valence-band top and 0.77 eV below the conduction-band bottom. It takes more than one electron at once, but there the charge 0 lies 0.10 eV higher, so near that a negative U isn't shown.", "Counting from the valence-band top, the study from r²SCAN's energies, in the same gap, has (+2/+1) at 3.65 eV; (+1/−1) at 4.32 eV.", "At a charge of +2, it has 6 O at 1.86 to 2.14 Å, where Al had 6 O at 1.84 to 1.97 Å. At a charge of +1, with one unpaired electron and 61% of the atoms' spin on one Nb, it has 6 O at 1.88 to 2.17 Å, where Al had 6 O at 1.84 to 1.97 Å. At a charge of −1, with one unpaired electron and 53% of the atoms' spin on one Nb, it has 6 O at 1.85 to 2.16 Å, where Al had 6 O at 1.84 to 1.97 Å, and lies 0.3 Å off the site.", "At a charge of −1, HSE06 leaves a force of 1.5 eV/Å, net of any in the perfect cell, on an atom, so that state might gain up to some tenths of an eV by relaxing."]}, "run_times": {"this_property": ["Our DFT code, r²SCAN single point (12 atoms, 72 k-points): 6 s on 4 vCPUs (AMD EPYC).", "Our DFT code, HSE06 single point with band energies (12 atoms, 36 k-points, bands at 6 k-points): 28 s on 16 vCPUs (AMD EPYC).", "Our DFT code, r²SCAN single point with band energies (12 atoms, 128 k-points, bands at 4 k-points): 8 s on 4 vCPUs (AMD EPYC).", "Our DFT code, r²SCAN DFPT Γ-point phonons, permittivity and Born charges with their ground state (12 atoms, 72 k-points, further k-points of its own for the field's response): 14 s on 16 vCPUs (AMD EPYC).", "pydefect, finite-size charge corrections, 19 runs: 2 to 4 s each on 4 vCPUs, summing to 46 s.", "Its runs, timed or not, include those on the perfect crystal, and the semilocal search for the defect's structures."]}}